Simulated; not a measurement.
{"material": "amorphous Hf₂Si₂O₅N₂", "defect": "interstitial K", "method": "These results are calculated by density functional theory, in the hybrid HSE06 unless a key names another functional. The film is modelled by 6 periodic cells, with no surface, which were chosen from 12 for a low energy, a wide gap and few dangling bonds. First the learned potential PET-MAD-S 1.6 quenched them from the melt at about 70 K/ps, with springs to keep hot anions from pairing. r²SCAN then aged each by keeping whichever of over 100 local disturbances lowered it, and r²SCAN+rVV10 relaxed it to zero stress. Plain r²SCAN then relaxed its atoms once more. Each site is a random hollow of a cell. The film only relaxes about the defect, and isn't melted or annealed with it, so an impurity that was there during growth may be bonded otherwise. The search can move the defect by a bond or more, and to another place at each charge. Our plane-wave PAW DFT code relaxed each charge at fixed volume and spin, first in r²SCAN (500 eV) from distorted starts and from the neighbouring charges' structures, and then in HSE06 (450 eV) from the best of those, at Γ. Spin–orbit coupling and zero-point motion are left out. Charged cells have Kumagai and Oba's correction, and vertical levels that of Gake et al., both in our own code, with the film's dielectric constants from perturbation theory in r²SCAN, at Γ in one to three of its cells.", "known_error": "In our tests, mostly on vacancies, H and main-group guests in oxides and nitrides, a site's thermodynamic level in HSE06 moved by 0.05 eV in VASP at the same structures (root mean square), by 0.2 in a cell four times as large, and by 0.2 with 60% more starts, which moved a mean of six sites by 0.1. Most hardly moved, and a few by 1 eV or more. Those starts moved HSE06's vertical levels by 0.4 eV, and formation energies in both HSE06 and r²SCAN by 0.2, apart from two sites in Si₃N₄. Where we compared them, HSE06's gaps of such cells lay from about 1.5 eV under measured ones (SiO₂ and AlN) to about 1 over (Nb₂O₅), so whether a level near an edge is in a real film's gap isn't settled.", "check_against_measurements": "We found no measured level of an identified defect in an amorphous nitride. In HSE06, eleven vertical levels in amorphous oxides were 0.9 eV from measured absorption, photoemission and detrapping energies (root mean square), which misses our bar of 0.6, though an absorption also has the attraction that these leave out. The error in a change was 1.2 eV, against 2.1 for predicting none. HSE06's thermodynamic levels in two silicate glasses failed against redox potentials in melts: under 80% of pairs were in order, and changes were worse than predicting none. A melt compensates each charge and these cells don't, and the errors follow the defect's charge, by about 1 eV for each unit.", "definitions": "A level is the Fermi level at which two relaxed charges are equal in energy, whatever barrier lies between them. A vertical level keeps the atoms of its first charge, and has no attraction between electron and hole. Each method's edges are its own highest filled and lowest empty levels of the same cell with nothing added. They can be tail states, and they and the film's own traps can lie on the miscoordinated atoms that a fast quench leaves. U is the level at which a charge gains an electron less that at which it loses one. It is given only at sites where every carrier is on or beside the defect, and the spin on the K changes in both steps with no bond between anions made or broken, so its mean needn't be the difference of the mean levels. A carrier counts as spread if under about half of it lies in a sphere of 15 atoms' volume. So small a cell can't hold a shallow, hydrogen-like state. A state with no unpaired electron is spin-restricted. Each method has its own state of each charge, which is the lowest that it found, except that one with a spread carrier has to be 0.7 eV lower to count, and one with a carrier trapped elsewhere 0.5 eV. Charges that weren't tried can be lower, as the film itself can trap further carriers. A bond is any contact within 0.45 Å of the covalent radii's sum that no third atom bridges at over 80°. Formation energies have the Fermi level at the method's own valence edge, and exchange atoms with bcc K. They leave out what the glass itself gained, where undoing the defect shows a gain. If the K held all the change, its formal valence would be the charge.", "charges_tried": ["+1", "0"], "sites": 6, "levels": [{"charges": "+1/0", "above_valence_edge_in_hse06_ev": {"mean": 3.61, "standard_deviation": 0.27, "sites": 6}, "below_conduction_edge_in_hse06_ev": {"mean": 0.77, "standard_deviation": 0.15, "sites": 6}, "above_valence_edge_by_site_in_hse06_ev": [3.73, 3.23, 3.68, 3.57, 4.03, 3.43], "above_valence_edge_in_r2scan_ev": {"mean": 2.93, "standard_deviation": 0.27, "sites": 6}, "notes_on_hse06": ["At all 6 sites a carrier lies mainly on the film's atoms beyond the defect's first neighbours at charge 0, in a trap that the film has anyway or that the defect made."]}], "states_in_hse06": [{"charge": "+1", "sites_where_it_is_the_lowest_of_the_charges_tried_somewhere_in_the_gap": 6, "sites_by_unpaired_electrons": {"0": 6}, "bonds_of_the_added_K": {"O": {"mean_number": 5.7, "mean_length_angstrom": 2.75}, "N": {"mean_number": 0.8, "mean_length_angstrom": 2.75}}, "formation_energy_in_r2scan_ev": {"mean": -3.3, "standard_deviation": 1.23, "sites": 6}}, {"charge": "0", "sites_by_where_its_carriers_lie": {"some trapped elsewhere in the film": 6}, "sites_where_it_is_the_lowest_of_the_charges_tried_somewhere_in_the_gap": 6, "sites_by_unpaired_electrons": {"1": 6}, "sites_by_element_with_most_spin": {"Hf": 6}, "spin_on_the_added_K_where_the_state_has_unpaired_electrons": {"mean": 0.0, "standard_deviation": 0.01, "sites": 6}, "bonds_of_the_added_K": {"O": {"mean_number": 5.7, "mean_length_angstrom": 2.74}, "N": {"mean_number": 1.0, "mean_length_angstrom": 2.83}}, "formation_energy_in_r2scan_ev": {"mean": -0.37, "standard_deviation": 1.33, "sites": 6}}], "film": {"cells": 6, "atoms_in_a_cell": {"Hf": 20, "N": 20, "O": 50, "Si": 20}, "atoms_of_all_its_cells_by_number_of_bonds_in_r2scan": {"Hf": {"4": 2, "5": 24, "6": 61, "7": 29, "8": 3, "9": 1}, "N": {"3": 69, "4": 50, "5": 1}, "O": {"2": 114, "3": 172, "4": 14}, "Si": {"4": 116, "5": 4}}, "density_in_r2scan_rvv10_g_per_cm3": 6.23, "static_dielectric_constant_in_r2scan": 11.96, "electronic_dielectric_constant_in_r2scan": 3.82, "gap_in_hse06_ev": 4.39, "gap_in_r2scan_ev": 3.43, "cells_found_to_trap_one_hole_stably_with_nothing_added_in_hse06": "6 of 6", "level_of_that_hole_above_valence_edge_in_hse06_ev": {"mean": 0.72, "standard_deviation": 0.17, "sites": 6}, "cells_found_to_trap_one_electron_stably_with_nothing_added_in_hse06": "6 of 6", "level_of_that_electron_above_valence_edge_in_hse06_ev": {"mean": 3.81, "standard_deviation": 0.25, "sites": 6}}, "run_times": ["a batch of r²SCAN relaxations in our DFT code, 49 runs (110 to 111 atoms): 11 to 830 s each on 16 vCPUs (AMD EPYC, Intel Xeon).", "a batch of HSE06 relaxations in our DFT code, 25 runs (110 to 111 atoms): 38 to 826 s each on 16 vCPUs (AMD EPYC)."]}